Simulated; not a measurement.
{"formula": "Tm6Ni2Sn", "space_group": "Immm", "property": "Bader charges", "method": {"name": "r²SCAN, with Bader's analysis of the density", "program": "our DFT code", "known_error": "In our tests on ten compounds of lanthanides with 4f in the core, our DFT code's charge on the lanthanide was 0.03 to 0.08 e higher than VASP's, and no other element's differed by more."}, "notes": ["Sites are numbered by element in the order of the structure's list, and are given only where an element's atoms differ by 0.05 e or more.", "A Bader charge is not an oxidation state: in a salt it's usually smaller, and in an alloy it also counts how the atoms share the space.", "Our own script averages the atoms' charges, and gives any maximum of the density on a bond between two like atoms of a non-metal or metalloid to those atoms.", "Electrons between the atoms, as in an electride, count as an atom's unless the density has a maximum there.", "The values leave out spin–orbit coupling.", "The remaining notes are on the crystal's structure and ground state.", "Tm is calculated as trivalent, with its 4f electrons held in the core, so their moment and levels are left out. Its PAW file is pslibrary's, regenerated with an added f projector that was set by agreement with VASP.", "The ground state's values with spin–orbit coupling are our DFT code's without it, plus the changes that VASP finds in r²SCAN, since our DFT code can't add it with our PAW files that hold 4f electrons in the core."], "structure": {"cell": {"a": 9.157, "b": 9.498, "c": 9.933}, "sites": [["Tm", "8l", 0, 0.2925, 0.2301], ["Tm", "8m", 0.1916, 0, 0.1736], ["Tm", "8n", 0.2951, 0.3185, 0], ["Ni", "4g", 0, 0.1468, 0], ["Ni", "4i", 0, 0, 0.3738], ["Sn", "2b", 0, 0.5, 0.5], ["Sn", "2d", 0.5, 0, 0.5]], "relaxed_in": "r²SCAN", "starting_structure": "a calculated one from the Materials Project"}, "values": {"mean_charges_e": {"Tm": 1.01, "Ni": -1.97, "Sn": -2.15}, "charges_of_unlike_sites_e": {"Tm1": 0.78, "Tm2": 1.11, "Tm3": 1.15, "Ni1": -1.89, "Ni2": -2.05, "Sn1": -2.27, "Sn2": -2.03}, "mean_basin_volumes_Å3": {"Tm": 21.1, "Ni": 24.5, "Sn": 40.4}}, "ground_state": {"method": "r²SCAN", "program": "our DFT code", "energy_above_hull_meV_per_atom": 29, "magnetic_order_without_4f_moments": "none"}, "run_times": {"this_property": ["Our DFT code, r²SCAN single point with Bader charges (18 atoms, 6×6×6 k-mesh): 42 s on 16 vCPUs (AMD EPYC)."]}}